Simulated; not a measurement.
{"formula": "Sr2Al3Si", "space_group": "Pmm2", "property": "Bader charges", "method": {"name": "r²SCAN, with Bader's analysis of the density", "program": "our DFT code", "known_error": "In our tests on over 100 crystals, our DFT code's and VASP's mean charges of an element differed by 0.01 e in the median, and by about 0.3 e at most, in perchlorates, where our DFT code's match a calculation with all the electrons."}, "notes": ["Sites are numbered by element in the order of the structure's list, and are given only where an element's atoms differ by 0.05 e or more.", "A Bader charge is not an oxidation state: in a salt it's usually smaller, and in an alloy it also counts how the atoms share the space.", "Our own script averages the atoms' charges, and gives any maximum of the density on a bond between two like atoms of a non-metal or metalloid to those atoms.", "Electrons between the atoms, as in an electride, count as an atom's unless the density has a maximum there."], "structure": {"cell": {"a": 4.379, "b": 4.814, "c": 7.58}, "sites": [["Sr", "1a", 0, 0, 0], ["Sr", "1c", 0.5, 0, 0.491], ["Al", "1b", 0, 0.5, 0.3261], ["Al", "1b", 0, 0.5, 0.6646], ["Al", "1d", 0.5, 0.5, 0.8336], ["Si", "1d", 0.5, 0.5, 0.1606]], "relaxed_in": "r²SCAN", "starting_structure": "a calculated one from the Alexandria database"}, "values": {"mean_charges_e": {"Sr": 1.36, "Al": -0.11, "Si": -2.38}, "charges_of_unlike_sites_e": {"Al1": 0.09, "Al2": 0.32, "Al3": -0.75}, "mean_basin_volumes_Å3": {"Sr": 21.1, "Al": 25.7, "Si": 40.6}}, "ground_state": {"method": "r²SCAN", "program": "our DFT code", "energy_above_hull_meV_per_atom": 13, "magnetic_order": "none"}, "run_times": {"this_property": ["Our DFT code, r²SCAN single point with Bader charges (6 atoms, 560 k-points): 23 s on 4 vCPUs (AMD EPYC)."]}}